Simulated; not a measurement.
{"material": "Sc₃Si₅ on GaN(000-1)", "family": "contacts to nitride semiconductors", "design": {"semiconductor": "GaN", "face": "(000-1)", "contact": "Sc3Si5"}, "name": "Sc₃Si₅ on GaN(000-1)", "semiconductor": "GaN", "semiconductor_face": "(000-1)", "contact": "Sc3Si5", "contact_structure": "AlB₂ type with ordered vacancies", "contact_space_group": "P-62m", "spin": "none, so any magnetic order is left out", "terminating_element": null, "segregated_element": null, "method": "Periodic cells of alternating semiconductor and contact, each with two interfaces and its own orientation of the contact, which takes the strain. The learned potential PET-MAD chose each cell's endings and arrangement. Our DFT code then relaxed all but the semiconductor's middle in r²SCAN (PAW, 480 eV). A barrier joins r²SCAN's Fermi level to the bulk's HSE06 band edges through the electrostatic potential in that middle, with spin–orbit coupling in the valence edge. It is the named face's, and the interface energy is the mean of that face's and the opposite one's. The interface energy is against the bulk semiconductor and the strained contact, whose strain energy is the learned potential's, at the chemical potentials given, which are in the middle of any range that is left free, and against the pure element for any added atoms. That with no reservoir has each cell at the potentials that favour it least, of those that the two crystals allow. A relaxation has settled once its forces are under 0.12 eV/Å and the next step promises under 0.03 eV, or once they are under 0.35 eV/Å and two steps have gained under 0.03 eV.", "check_against_measurements": {"summary": "This method failed its comparison with measurements on such contacts. Against published electron barriers of 13 contacts on GaN and AlN, it was 1.16 eV off (root mean square), though studies of n-type and p-type layers differ by more than that among themselves. Within one study, the difference between two contacts was 1.00 eV off, which is worse than the 0.42 eV of predicting none. AlGaN₂, BN, most compounds and interface energies are unchecked. That comparison came before the search was made to favour stoichiometric faces, and a rerun of most of its cases was still worse than predicting none. The calculated gaps of GaN and AlN are 3.15 and 5.61 eV, against a measured 3.43 (Liu et al., MRS Proceedings) and 6.02 (Physical Review B 82, 075208, 2010). So these values are this method's, and aren't known to be a real contact's.", "properties": {}}, "notes": ["on this polar face the barrier is rough, as the potential's slope in the semiconductor's middle is followed in a straight line to the face", "every interface is clean and at 0 K; the search lets the outer 3 to 4 Å of each crystal mix, which for a reactive metal can take up most or all of the contact, as that may be only 11 Å thick", "the search is short and can miss the lowest arrangement, and the barriers have no image lowering or band bending", "the k-mesh is shifted to leave out the zone's centre, so states at a band's very edge aren't sampled; a negative barrier means that the Fermi level lies in the band, and its size is rough", "VASP supplied the band edges' small steps from the k-mesh to the true extrema, and the spin–orbit shift", "in choosing the cells, any more or less N than a stoichiometric face has was priced at whichever end of the semiconductor's range of chemical potentials favours it least", "the search could add or remove outer atoms, so the element that meets the contact needn't be the one that usually ends this face"], "caution": "Some of these results are doubtful; see the notes after them.", "electron_barrier_eV": -0.67, "hole_barrier_eV": 3.82, "hse06_band_gap_eV": 3.15, "interface_energy_J_per_m2": 0.65, "interface_energy_with_no_reservoir_J_per_m2": 1.61, "values_are": "means over the cells", "cells_without_a_result": 0, "barrier_standard_error_eV": 0.27, "barrier_standard_error_is": "from the 0.27 eV by which such a contact's cells usually scatter", "chemical_potentials_against_the_elements_eV": {"Ga": -0.65, "N": -0.65, "Sc": -0.86, "Si": -0.51}, "cells": [{"contact_face": "(0001)", "contact_strains_percent": [1.2, 1.2], "area_angstrom2": 35.2, "formula": "Ga32N34Sc13Si16", "electron_barrier_eV": -0.67, "hole_barrier_eV": 3.82, "interface_energy_J_per_m2": 0.65, "rough_electron_barrier_at_the_opposite_face_eV": 0.87, "k_mesh": [6, 6, 1], "largest_force_eV_per_angstrom": 0.044, "relaxation_settled": true, "thickest_mixed_layer_angstrom": 2.1, "contact_atoms": 29, "contact_atoms_over_3.6_angstrom_from_the_semiconductors": 16, "structure_from_the_learned_potential": {"lattice_angstrom": [[6.377, 0.0, 0.0], [3.188, 5.523, 0.0], [-0.356, 0.81, 36.083]], "species": ["Si", "Si", "Si", "Si", "Si", "Sc", "Sc", "Ga", "Sc", "N", "N", "Sc", "Ga", "N", "N", "N", "Ga", "Ga", "N", "Ga", "Ga", "Ga", "Ga", "Ga", "N", "N", "N", "N", "Ga", "Ga", "Ga", "Ga", "N", "N", "N", "N", "Ga", "Ga", "Ga", "Ga", "N", "N", "N", "N", "Ga", "Ga", "Ga", "Ga", "N", "N", "N", "N", "Ga", "Ga", "Ga", "Ga", "N", "N", "N", "N", "Ga", "Ga", "Ga", "Ga", "N", "N", "N", "N", "Si", "Ga", "Ga", "Ga", "N", "N", "N", "N", "Sc", "Sc", "Sc", "Si", "Si", "Si", "Si", "Si", "Sc", "Sc", "Sc", "Si", "Si", "Si", "Si", "Si", "Sc", "Sc", "Sc"], "cartesian_positions_angstrom": [[8.237, 3.782, -14.064], [5.181, 1.932, -14.014], [4.249, 4.168, -13.927], [1.114, 1.49, -13.848], [6.742, 5.602, -13.864], [3.238, 2.252, -12.106], [8.652, 5.503, -11.641], [5.169, 5.314, -11.763], [6.663, 2.906, -11.236], [2.221, 3.567, -10.865], [4.721, 1.78, -10.585], [4.03, 3.706, -9.745], [4.788, 1.174, -8.644], [3.313, 5.662, -8.925], [3.288, 0.182, -7.681], [4.67, 2.973, -7.648], [1.626, 1.088, -8.123], [6.439, 3.838, -8.421], [1.547, 2.897, -7.485], [3.028, 4.272, -7.408], [0.001, -0.031, -5.443], [1.551, 2.755, -5.473], [3.232, 0.047, -5.607], [4.786, 2.77, -5.596], [4.797, 0.95, -4.899], [6.353, 3.726, -4.93], [1.609, 0.909, -4.901], [3.184, 3.593, -4.817], [4.783, 0.92, -2.917], [6.377, 3.682, -2.917], [1.594, 0.92, -2.917], [3.188, 3.682, -2.917], [0.0, 0.0, -2.277], [1.594, 2.761, -2.277], [3.188, 0.0, -2.277], [4.783, 2.761, -2.277], [0.0, 0.0, -0.32], [1.594, 2.761, -0.32], [3.188, 0.0, -0.32], [4.783, 2.761, -0.32], [4.783, 0.92, 0.32], [6.377, 3.682, 0.32], [1.594, 0.92, 0.32], [3.188, 3.682, 0.32], [4.783, 0.92, 2.277], [6.377, 3.682, 2.277], [1.594, 0.92, 2.277], [3.188, 3.682, 2.277], [0.0, 0.0, 2.917], [1.594, 2.761, 2.917], [3.188, 0.0, 2.917], [4.783, 2.761, 2.917], [0.001, 0.0, 4.851], [1.592, 2.765, 4.851], [3.192, 0.005, 4.851], [4.783, 2.764, 4.847], [4.787, 0.929, 5.527], [6.37, 3.685, 5.526], [1.594, 0.923, 5.507], [3.191, 3.678, 5.527], [1.593, 0.924, 7.42], [6.372, 3.7, 7.447], [3.178, 3.676, 7.448], [4.795, 0.921, 7.448], [7.952, 2.756, 8.105], [3.188, 0.024, 8.107], [3.204, 5.516, 8.106], [4.782, 2.766, 8.197], [4.782, 2.766, 9.967], [7.892, 2.752, 10.01], [3.217, 0.08, 10.013], [3.238, 5.466, 10.013], [3.3, 3.552, 10.6], [4.843, 1.091, 10.601], [6.203, 3.655, 10.604], [1.593, 0.926, 10.882], [6.064, 1.303, 12.521], [5.428, 4.618, 12.53], [2.862, 2.41, 12.527], [3.152, 4.626, 14.233], [3.985, 0.435, 14.234], [7.21, 3.264, 14.264], [4.794, 2.767, 14.413], [1.579, 0.945, 14.486], [5.807, 0.88, 16.301], [2.732, 2.761, 16.295], [5.801, 4.663, 16.288], [1.361, 1.348, 18.258], [5.297, 2.782, 18.215], [3.719, 4.611, 18.226], [7.735, 4.208, 18.189], [3.728, 0.953, 18.237], [5.806, 0.907, 20.147], [2.706, 2.806, 20.183], [5.806, 4.689, 20.113]]}, "structure_relaxed_in_r2scan": {"lattice_angstrom": [[6.377, 0.0, 0.0], [3.188, 5.523, 0.0], [-0.263, 0.81, 36.107]], "species": ["Si", "Si", "Si", "Si", "Si", "Sc", "Sc", "Ga", "Sc", "N", "N", "Sc", "Ga", "N", "N", "N", "Ga", "Ga", "N", "Ga", "Ga", "Ga", "Ga", "Ga", "N", "N", "N", "N", "Ga", "Ga", "Ga", "Ga", "N", "N", "N", "N", "Ga", "Ga", "Ga", "Ga", "N", "N", "N", "N", "Ga", "Ga", "Ga", "Ga", "N", "N", "N", "N", "Ga", "Ga", "Ga", "Ga", "N", "N", "N", "N", "Ga", "Ga", "Ga", "Ga", "N", "N", "N", "N", "Si", "Ga", "Ga", "Ga", "N", "N", "N", "N", "Sc", "Sc", "Sc", "Si", "Si", "Si", "Si", "Si", "Sc", "Sc", "Sc", "Si", "Si", "Si", "Si", "Si", "Sc", "Sc", "Sc"], "cartesian_positions_angstrom": [[8.149, 3.724, -14.005], [5.143, 1.936, -13.988], [4.161, 4.164, -13.937], [1.079, 1.413, -13.911], [6.725, 5.617, -13.89], [3.216, 2.239, -12.056], [8.654, 5.517, -11.681], [5.153, 5.318, -11.842], [6.668, 2.934, -11.25], [2.219, 3.596, -10.799], [4.744, 1.807, -10.56], [4.066, 3.799, -9.787], [4.802, 1.217, -8.645], [3.314, 5.668, -8.85], [3.299, 0.209, -7.663], [4.69, 2.996, -7.604], [1.652, 1.11, -8.134], [6.457, 3.852, -8.42], [1.562, 2.911, -7.465], [3.054, 4.25, -7.42], [-0.002, -0.034, -5.449], [1.557, 2.766, -5.48], [3.239, 0.06, -5.623], [4.796, 2.782, -5.595], [4.802, 0.958, -4.877], [6.363, 3.739, -4.908], [1.61, 0.916, -4.888], [3.19, 3.595, -4.794], [4.783, 0.92, -2.917], [6.377, 3.682, -2.917], [1.594, 0.92, -2.917], [3.188, 3.682, -2.917], [0.0, 0.0, -2.277], [1.594, 2.761, -2.277], [3.188, 0.0, -2.277], [4.783, 2.761, -2.277], [0.0, 0.0, -0.32], [1.594, 2.761, -0.32], [3.188, 0.0, -0.32], [4.783, 2.761, -0.32], [4.783, 0.92, 0.32], [6.377, 3.682, 0.32], [1.594, 0.92, 0.32], [3.188, 3.682, 0.32], [4.783, 0.92, 2.277], [6.377, 3.682, 2.277], [1.594, 0.92, 2.277], [3.188, 3.682, 2.277], [0.0, 0.0, 2.917], [1.594, 2.761, 2.917], [3.188, 0.0, 2.917], [4.783, 2.761, 2.917], [0.003, -0.003, 4.863], [1.592, 2.763, 4.863], [3.194, 0.004, 4.863], [4.785, 2.762, 4.858], [4.79, 0.927, 5.521], [6.371, 3.684, 5.52], [1.596, 0.921, 5.495], [3.192, 3.674, 5.519], [1.593, 0.917, 7.431], [6.37, 3.696, 7.466], [3.175, 3.667, 7.465], [4.798, 0.916, 7.467], [7.948, 2.75, 8.079], [3.191, 0.02, 8.082], [3.204, 5.506, 8.078], [4.781, 2.762, 8.178], [4.782, 2.76, 9.985], [7.896, 2.734, 10.025], [3.21, 0.08, 10.031], [3.248, 5.467, 10.027], [3.285, 3.542, 10.548], [4.862, 1.077, 10.548], [6.207, 3.664, 10.555], [1.595, 0.919, 10.81], [6.019, 1.228, 12.617], [5.541, 4.616, 12.634], [2.805, 2.553, 12.64], [3.182, 4.635, 14.323], [3.973, 0.513, 14.315], [7.189, 3.248, 14.365], [4.795, 2.804, 14.461], [1.579, 0.958, 14.499], [5.834, 0.91, 16.323], [2.742, 2.74, 16.319], [5.77, 4.695, 16.315], [1.375, 1.312, 18.302], [5.287, 2.791, 18.25], [3.724, 4.609, 18.245], [7.742, 4.226, 18.209], [3.735, 0.946, 18.251], [5.774, 0.875, 20.15], [2.736, 2.807, 20.187], [5.819, 4.686, 20.121]]}}], "notes_on_the_results": {"notes": ["in cell 1 one or more of the contact's atoms have at least four N neighbours, as in their nitride, which the mixed layer's thickness can miss; the barrier is that of this reacted interface", "at electron barriers under 0.29 eV the Fermi level is inside r²SCAN's own conduction band, whose electrons may hold the barrier up", "in its cell the two crystals have mixed, so the interface isn't abrupt: the barrier there is that of the mixed layer found, and not of the contact's own crystal and face, and the interface energy includes the heat of that reaction, as far as this thin cell and short search let it go", "the search could add or remove atoms at the chemical potentials given, as if from a reservoir, and the interface energy includes what that gained; had the two crystals been their only source, with pure elements left over, the same cells would give 1.61 J/m², or less if those elements reacted in turn"]}, "run_times": ["structure search with the learned potential PET-MAD (95 atoms): 532 s on 16 vCPUs (AMD EPYC).", "r²SCAN relaxation in our DFT code (95 atoms): 56 s on 16 vCPUs (AMD EPYC).", "r²SCAN single point in our DFT code (95 atoms): 517 s on 16 vCPUs (Intel Xeon)."]}